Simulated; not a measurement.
{"material": "amorphous SiO₂/largely crystalline HfO₂ with an oxide layer of 50% Al and 50% In", "family": "dipole layers between amorphous silica and largely crystalline hafnia", "design": {"dopant": "Al", "codopant": "In", "share": 50}, "added_cations_1e14_per_cm2": {"Al": 3.63, "In": 3.63}, "method": "Learned potentials made this structure. NEP89 quenched the two films, and PET-MAD relaxed them, and then, with every mass set to 25 u, melted the middle of the stack at 5000 K, held it at 3200 K for 4.5 ps, cooled it to 1400 K in 9 ps and then to 100 K, and relaxed it. r²SCAN at 500 eV (PAW, Γ point, dipole correction) then relaxed it for up to 12 steps, towards 0.12 eV/Å. Atoms tagged 0 stayed where the potentials put them, and those tagged 2 moved as one body. The undoped stacks' and crystalline oxides' values were calculated beforehand in the DFT code, with the same PAW files. A threshold shift is the vacuum step of a blank, which is the same stack with a layer of HfO₂, less this stack's.", "check_against_measurements": "This method missed its check: for six elements, differences between mean shifts were 0.32 V off, where 0.25 was allowed and predicting no change gives 0.44. That supports a large change's direction, and not its size. The other quantities are unchecked. Measured with Al alone, in other stacks: +40 mV for each 10¹⁴/cm² (Suarez-Segovia et al., IEEE Electron Device Letters), and +0.12 V for 0.56 nm of its oxide (Zheng et al., IEEE Transactions on Electron Devices, 2022). No measured shift was compared for In.", "limits": "There is no silicon channel, gate metal or fixed charge, and the layer was put at the interface by hand. The potentials have no explicit long-range electrostatics. PET-MAD's energies favour large dipoles more than r²SCAN's do, so it probably exaggerates differences between layers. The slab's free faces can set its gap. The melt's height is fixed by an assumed volume for each oxide, which the added thickness mostly repeats.", "note": "This is one small glass. Its step scatters from glass to glass by 0.6 to 1.2 V, depending on the layer, so only the mean of many is a prediction. A state's shares are as the DFT code divides it among the atoms, and another division would give other shares.", "zero_of_the_shifts": "The blank only adds HfO₂ to HfO₂, which should shift nothing, yet its vacuum step lies 0.26 ± 0.05 V from that of the stack with no layer, for an unknown cause. So the zero of these shifts is unsure by about that much, and those from the blank were mostly more negative than the measured ones.", "threshold_shift_of_all_cells_V": {"mean": 0.037, "standard_error": 0.075, "cells": 128, "mean_from_the_stack_with_no_layer": 0.302}, "r2SCAN": {"vacuum_step_hafnia_less_silica_eV": -1.371, "slab_gap_eV": 3.067, "highest_filled_state_shares": {"O": 0.96, "Si": 0.0, "Hf": 0.04, "In": 0.0, "Al": 0.0}, "lowest_empty_state_shares": {"O": 0.53, "Si": 0.02, "Hf": 0.11, "In": 0.33, "Al": 0.01}, "threshold_shift_V": -0.214, "largest_force_left_eV_per_angstrom": 0.101, "dopants": {"Al": {"effective_coordination_number": 4.09, "oxygen_bond_angstrom": 1.791, "share_of_its_oxygens_on_Si": 0.5, "share_of_its_oxygens_on_Hf": 0.5}, "In": {"effective_coordination_number": 4.32, "oxygen_bond_angstrom": 2.115, "share_of_its_oxygens_on_Si": 0.56, "share_of_its_oxygens_on_Hf": 0.69}}, "Si_O_Si_bridges": 37, "oxygens_on_one_Si": 22, "O_O_bonds": 0}, "structure_from_the_learned_potentials": {"cell_angstrom": [10.5, 10.5, 29.0], "elements": "O O Si O O O O Si O O O Si O O O Si O Si Si O O O O O O O Si O Si Si O O O Si O O Si O Si O Si O O O O Si O O Si O Si O O O O Si O O Si O O Si Si O O Si Si O Si Si O O O Hf O Hf O Hf Hf Hf Hf Hf O O O O O Hf O O O O O O O Hf O Hf O Hf O Hf O O Hf O Hf O Hf O O O Hf O O O O Hf O O O O O Hf O Hf Hf O O O Hf O Hf O O O O Hf O Hf O O O O O O O O O In O O O O Al In In O Al Al O O In Al", "tags": "01110110011110011111010011011001010100000110011000001100011110110000110111122212122222121112121122212221112212111122212212121121121111112222212111111111111111111111", "positions_angstrom": [[8.967, 6.445, 8.448], [8.548, 1.547, 13.002], [10.351, 2.888, 16.291], [4.978, 6.777, 9.968], [9.405, 0.626, 8.334], [8.367, 5.176, 13.135], [9.081, 4.883, 10.51], [9.169, 3.607, 6.579], [5.308, 5.463, 5.62], [5.36, 1.938, 11.361], [8.715, 8.147, 12.863], [9.116, 8.253, 14.458], [2.935, 7.529, 11.982], [7.286, 8.563, 8.212], [1.901, 3.538, 7.861], [9.803, 2.0, 12.155], [7.239, 0.148, 10.232], [2.067, 4.31, 9.266], [8.374, 1.174, 9.53], [3.0, 9.433, 10.013], [4.008, 9.13, 7.701], [3.653, 4.693, 9.393], [6.119, 5.39, 8.053], [0.86, 5.498, 9.121], [5.22, 8.733, 11.483], [1.762, 3.35, 10.498], [3.455, 10.267, 8.696], [10.26, 3.603, 12.403], [3.591, 8.942, 11.48], [6.698, 5.622, 6.501], [3.082, 10.198, 5.539], [9.45, 1.741, 10.601], [2.336, 0.606, 7.872], [9.887, 8.026, 11.734], [7.866, 4.524, 6.154], [0.754, 1.341, 12.607], [9.377, 0.523, 6.707], [7.292, 7.122, 6.145], [1.704, 3.716, 6.258], [3.676, 7.601, 5.405], [1.979, 0.696, 6.278], [3.108, 10.107, 12.498], [5.961, 6.29, 12.404], [3.804, 6.419, 7.585], [4.608, 0.813, 9.219], [5.184, 2.155, 12.96], [7.077, 2.187, 9.163], [8.884, 2.026, 6.255], [8.414, 7.812, 9.122], [9.402, 3.874, 8.164], [4.685, 5.792, 8.776], [0.396, 0.261, 6.13], [0.019, 1.472, 17.178], [1.249, 2.989, 15.463], [2.661, 4.949, 5.696], [9.754, 5.168, 9.069], [0.123, 4.007, 5.897], [10.456, 6.433, 12.022], [9.492, 5.036, 12.055], [6.211, 3.386, 13.458], [7.434, 7.404, 10.429], [7.172, 8.71, 6.578], [5.836, 4.32, 16.326], [3.65, 2.482, 13.51], [8.358, 9.813, 6.209], [4.127, 9.036, 6.084], [3.829, 6.07, 6.002], [2.122, 2.226, 5.702], [5.966, 7.298, 11.142], [5.968, 1.237, 10.011], [5.762, 9.239, 5.912], [9.638, 8.389, 10.147], [9.042, 6.335, 18.379], [3.73, 0.809, 18.255], [7.335, 0.384, 16.122], [3.852, 9.488, 22.06], [0.35, 5.607, 23.54], [2.099, 1.652, 23.163], [2.024, 8.716, 19.074], [7.348, 4.244, 22.07], [5.361, 8.318, 19.284], [2.1, 6.904, 23.168], [9.09, 5.654, 21.588], [7.352, 8.052, 23.595], [9.088, 0.404, 21.577], [0.35, 8.05, 23.591], [5.823, 10.06, 18.108], [0.35, 4.241, 22.065], [7.319, 8.375, 19.834], [2.008, 5.753, 17.435], [4.942, 9.014, 15.088], [5.603, 8.374, 21.779], [8.747, 10.23, 18.524], [2.099, 5.653, 21.585], [3.038, 2.588, 17.749], [1.768, 6.931, 13.426], [7.347, 2.799, 23.592], [7.349, 9.49, 22.06], [9.096, 3.128, 21.776], [9.068, 4.414, 19.138], [9.099, 8.374, 21.776], [0.349, 9.489, 22.062], [7.344, 0.357, 23.534], [0.199, 9.514, 20.002], [9.286, 8.142, 19.321], [0.821, 7.104, 19.605], [9.096, 1.653, 23.162], [5.598, 3.127, 21.779], [10.204, 0.875, 19.172], [5.601, 5.656, 21.586], [8.706, 2.327, 18.84], [5.505, 7.542, 17.432], [7.438, 1.836, 14.611], [1.825, 10.114, 14.82], [3.851, 0.354, 23.533], [2.101, 3.124, 21.773], [0.35, 2.797, 23.586], [7.118, 1.258, 17.937], [5.597, 0.404, 21.575], [3.85, 8.049, 23.59], [7.205, 4.235, 19.921], [2.1, 8.374, 21.776], [2.962, 8.956, 17.295], [5.601, 6.903, 23.173], [9.592, 9.776, 14.71], [2.2, 5.523, 19.494], [5.598, 1.65, 23.163], [7.876, 7.936, 15.438], [4.233, 4.332, 15.827], [0.342, 0.357, 23.533], [6.406, 8.998, 16.229], [10.058, 4.219, 17.226], [3.149, 2.628, 15.793], [3.78, 0.706, 16.239], [3.864, 4.348, 19.923], [3.528, 7.146, 19.342], [7.347, 5.607, 23.55], [9.099, 6.904, 23.172], [3.847, 2.796, 23.592], [3.85, 4.241, 22.067], [2.097, 0.402, 21.58], [0.418, 4.294, 19.895], [3.85, 5.606, 23.542], [3.852, 9.636, 19.84], [5.665, 4.829, 17.844], [0.634, 8.833, 12.42], [0.152, 8.464, 17.583], [9.094, 2.689, 15.366], [5.486, 2.072, 18.85], [2.007, 3.303, 12.474], [2.042, 5.066, 13.481], [6.51, 2.805, 16.383], [5.796, 0.967, 13.837], [2.796, 7.524, 15.075], [1.479, 10.282, 13.059], [0.333, 10.074, 16.264], [0.084, 6.384, 16.811], [1.733, 0.337, 18.673], [3.3, 9.384, 15.555], [6.677, 5.17, 13.518], [6.52, 5.33, 15.285], [10.377, 7.179, 14.843], [3.797, 6.52, 16.631], [5.499, 3.861, 19.335]]}, "structure_after_r2SCAN": {"cell_angstrom": [10.5, 10.5, 29.0], "elements": "O O Si O O O O Si O O O Si O O O Si O Si Si O O O O O O O Si O Si Si O O O Si O O Si O Si O Si O O O O Si O O Si O Si O O O O Si O O Si O O Si Si O O Si Si O Si Si O O O Hf O Hf O Hf Hf Hf Hf Hf O O O O O Hf O O O O O O O Hf O Hf O Hf O Hf O O Hf O Hf O Hf O O O Hf O O O O Hf O O O O O Hf O Hf Hf O O O Hf O Hf O O O O Hf O Hf O O O O O O O O O In O O O O Al In In O Al Al O O In Al", "tags": "01110110011110011111010011011001010100000110011000001100011110110000110111122212122222121112121122212221112212111122212212121121121111112222212111111111111111111111", "positions_angstrom": [[8.967, 6.445, 8.448], [8.592, 1.708, 12.831], [10.328, 3.257, 15.988], [4.998, 6.81, 9.939], [9.405, 0.626, 8.334], [8.433, 5.444, 13.087], [9.049, 4.942, 10.497], [9.169, 3.607, 6.579], [5.308, 5.463, 5.62], [5.408, 2.24, 11.157], [8.766, 8.378, 12.677], [9.147, 8.55, 14.261], [3.036, 7.661, 11.949], [7.286, 8.563, 8.212], [1.901, 3.538, 7.861], [9.844, 2.19, 11.996], [7.264, 0.314, 10.256], [2.066, 4.324, 9.25], [8.374, 1.283, 9.454], [2.948, 9.463, 9.99], [4.008, 9.13, 7.701], [3.648, 4.712, 9.409], [6.119, 5.39, 8.053], [0.86, 5.498, 9.121], [5.269, 8.887, 11.334], [1.753, 3.37, 10.479], [3.455, 10.267, 8.696], [10.282, 3.784, 12.353], [3.646, 9.071, 11.424], [6.698, 5.622, 6.501], [3.082, 10.198, 5.539], [9.453, 1.978, 10.448], [2.336, 0.606, 7.872], [9.957, 8.181, 11.594], [7.866, 4.524, 6.154], [0.781, 1.519, 12.429], [9.377, 0.523, 6.707], [7.292, 7.122, 6.145], [1.704, 3.716, 6.258], [3.676, 7.601, 5.405], [1.979, 0.696, 6.278], [3.183, 10.27, 12.406], [5.947, 6.506, 12.396], [3.804, 6.419, 7.585], [4.608, 0.813, 9.219], [5.228, 2.435, 12.754], [7.071, 2.218, 8.947], [8.884, 2.026, 6.255], [8.414, 7.812, 9.122], [9.402, 3.874, 8.164], [4.685, 5.792, 8.776], [0.396, 0.261, 6.13], [-0.045, 1.852, 16.892], [1.235, 3.262, 15.162], [2.661, 4.949, 5.696], [9.754, 5.168, 9.069], [0.123, 4.007, 5.897], [10.501, 6.591, 11.892], [9.524, 5.219, 12.0], [6.267, 3.644, 13.287], [7.464, 7.441, 10.426], [7.172, 8.71, 6.578], [5.877, 4.603, 16.143], [3.716, 2.776, 13.334], [8.358, 9.813, 6.209], [4.127, 9.036, 6.084], [3.829, 6.07, 6.002], [2.122, 2.226, 5.702], [5.971, 7.418, 11.079], [5.984, 1.354, 9.903], [5.762, 9.239, 5.912], [9.658, 8.484, 10.018], [9.039, 6.728, 18.112], [3.71, 1.146, 17.961], [7.384, 0.68, 15.907], [3.849, 9.983, 21.766], [0.347, 6.102, 23.246], [2.096, 2.147, 22.869], [2.009, 9.126, 18.816], [7.344, 4.739, 21.776], [5.337, 8.704, 19.026], [2.097, 7.399, 22.874], [9.087, 6.149, 21.294], [7.349, 8.547, 23.3], [9.085, 0.899, 21.282], [0.347, 8.545, 23.296], [5.809, 10.409, 17.838], [0.346, 4.736, 21.771], [7.305, 8.739, 19.539], [2.044, 6.096, 17.168], [4.976, 9.356, 14.835], [5.6, 8.869, 21.485], [8.736, 10.6, 18.286], [2.096, 6.148, 21.29], [3.046, 2.954, 17.484], [1.797, 7.176, 13.353], [7.344, 3.294, 23.298], [7.346, 9.985, 21.766], [9.093, 3.623, 21.482], [9.061, 4.797, 18.841], [9.096, 8.869, 21.482], [0.346, 9.984, 21.767], [7.341, 0.852, 23.24], [0.196, 9.925, 19.728], [9.275, 8.542, 19.064], [0.816, 7.499, 19.304], [9.092, 2.148, 22.868], [5.595, 3.622, 21.484], [10.186, 1.28, 18.892], [5.598, 6.151, 21.292], [8.686, 2.711, 18.57], [5.505, 7.874, 17.192], [7.466, 2.075, 14.393], [1.843, 10.421, 14.617], [3.848, 0.849, 23.239], [2.098, 3.62, 21.479], [0.347, 3.292, 23.291], [7.1, 1.61, 17.705], [5.594, 0.9, 21.28], [3.847, 8.544, 23.296], [7.208, 4.651, 19.649], [2.097, 8.869, 21.482], [3.042, 9.483, 17.097], [5.598, 7.398, 22.878], [9.622, 10.077, 14.456], [2.198, 5.917, 19.209], [5.594, 2.145, 22.869], [7.91, 8.262, 15.246], [4.299, 4.678, 15.565], [0.338, 0.852, 23.239], [6.414, 9.319, 15.999], [10.075, 4.579, 16.947], [3.155, 2.996, 15.546], [3.824, 1.112, 15.933], [3.865, 4.763, 19.652], [3.503, 7.558, 19.06], [7.343, 6.102, 23.256], [9.095, 7.4, 22.878], [3.843, 3.292, 23.298], [3.847, 4.736, 21.773], [2.094, 0.897, 21.286], [0.405, 4.728, 19.608], [3.846, 6.102, 23.248], [3.843, 10.057, 19.585], [5.64, 5.137, 17.634], [0.714, 8.998, 12.244], [0.18, 8.863, 17.328], [9.058, 3.095, 15.074], [5.486, 2.416, 18.641], [1.991, 3.549, 12.442], [2.064, 5.313, 13.449], [6.511, 3.077, 16.193], [5.834, 1.22, 13.591], [2.828, 7.871, 14.951], [1.523, 10.485, 12.863], [0.335, 10.466, 16.014], [0.113, 6.762, 16.613], [1.696, 0.75, 18.393], [3.347, 9.754, 15.326], [6.746, 5.4, 13.428], [6.638, 5.602, 15.169], [10.411, 7.491, 14.646], [3.881, 6.772, 16.384], [5.497, 4.192, 19.133]]}, "run_times": ["melt and quench of 2 cells with the learned potential PET-MAD, 64 runs (164 atoms): 1,983 to 5,738 s each on 4 vCPUs (AMD EPYC, Intel Xeon).", "r²SCAN relaxation, 128 runs (164 atoms): 97 to 1,461 s each on 16 vCPUs (AMD EPYC, Intel Xeon).", "HSE06 single point, 4 runs (164 atoms): 412 to 609 s each on 16 vCPUs (AMD EPYC)."]}